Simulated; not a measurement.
{"film": "amorphous Al₂O₃", "gas": "H₂O", "bond": "Al–O", "reaction": "Al–O + H₂O → Al–OH + H–O", "method": "Plane-wave PAW DFT in VASP 6.6.1, at Γ, in fixed periodic cells with one molecule and no spin. The learned potential PET-MAD, with D3(BJ), proposed paths from each bond's roomiest sides, chose the bonds that DFT repeats, and chose the optimiser's steps. r²SCAN+rVV10 converged every minimum and saddle on its own forces at 400 eV, and relaxed down both sides of each saddle. Vibrations, and the energies that an outcome or a doubt quotes, are also at those settings. The other energies are single points at those structures, at 600 eV and with harder PAW datasets for most non-metals, in r²SCAN+rVV10, r²SCAN, rev-vdW-DF2 and PBE0-D3(BJ), of which the last three may prefer other structures. The top and the products were also tried as a triplet and with opposed spins, in r²SCAN+rVV10.", "cells": "The film is modelled by 6 periodic cells, with no surface, which were chosen from 8 for a low energy and a wide gap. First the learned potential PET-MAD-S 1.6 quenched them from the melt at a median of about 60 K/ps, with springs to keep hot anions from pairing. r²SCAN, in an earlier build of our DFT code, then aged each by keeping whichever of over 100 local disturbances lowered it, and r²SCAN+rVV10 relaxed it to zero stress. This record uses 3 of them, with their atoms relaxed again in VASP.", "atoms_in_a_cell": {"Al": 44, "O": 66}, "check_against_measurements": "These reactions missed our check against the literature, which is thin, and covers only H₂O and H₂ at Si–O, Ge–O, Si–Si and Si–N. With zero-point energies, r²SCAN+rVV10's lowest energies of reaction were 0.5 to 1.6 eV under four measured enthalpies, in silica, a sodium silicate and amorphous silicon, with one sign right. That mean error of 1.1 eV, or 530% of their size, misses both our first mark of 35% and the looser 0.3 eV that replaced it. Looking afterwards, we found each measured value between our lowest and typical ones, so these quickly made cells' most strained bonds are probably weaker than those that such measurements see. Only two of three measured orders were right, as H₂ came out harder to free from silicon than from its nitride. Two barriers met their mark of 25% on average, which says little: H₂'s release from silicon was 36% too high, and SiO₂'s typical barrier for H₂O matched a value that a model only extrapolates from the growth of cracks.", "known_errors": "In 14 such reactions of small molecules, all four functionals put the top too low against CCSD(T), by 0.16 to 0.23 eV on average (12 to 18%). So their agreement doesn't bound the error, and a rate may be 10³ to 10⁴ times too high at 25 °C, though tunnelling would raise the true one. Their energies of reaction were 0.03 to 0.05 eV off (4 to 8%). At 26 bonds in films, none of them a sulphide or selenide, our second DFT code agreed in r²SCAN+rVV10 to about 0.01 eV (1 to 2%). So did a 2×2×2 mesh, but for In₂O₃ and silicon's Si–Si, where it was 0.05 to 0.08 eV higher (3 to 13%). The search can miss the molecule's lowest pose near a bond, which leaves a barrier too low. The rest is by the learned potential. In a cell twice as wide, tops moved by 0.05 eV on average (3%) and products by 0.08 eV (13%), mostly down. The choice of random bonds leaves a typical value unsure by about 0.2 eV (11% of a top, and 27% of an energy of reaction), and a lowest value depends on these cells' few most strained bonds. The search is less sure in a film with a metal. In three of six such cases, twice the effort found a top or products 0.3 to 0.4 eV lower (about half the lowest values' mean size). It moved medians by up to 0.4 eV (45% of their mean size) for H₂O, and by up to 1.9 eV (160%) for HBr in Al₂O₃, so a large molecule's typical values in a dense film mean little.", "definitions": "The molecule H–Y splits across one of the film's bonds M–X, to give M–Y and X–H. Here M is Al, X is O, and Y is the molecule's O. At a metal, Y usually ends among several cations, of which M is only one and needn't be the nearest, so a film's different bonds can give much the same products. Energies over the free gas include the strain of making room in a cell of fixed volume, which a surface would spare, and which can outweigh the bonds' own energies in a dense film or for a large molecule. The molecule reacts alone, inside the film. A second molecule, a surface, a charge or a radical can lower the barrier greatly. Other reactions, as where H goes to an atom that isn't bonded to M, weren't searched, and may be easier or end lower. These products too may lie lower once they have moved further apart. The top is the path's highest saddle, and the barrier counts from the lowest minimum found before it, which is usually the intact molecule near the bond or bound to M. Its way through the film to that minimum isn't included, and may be the slower step. The potential also proposed other forms of the molecule and of the products near the path's two ends, and the ways between those and the path weren't followed. The energy of reaction is that of the products' lowest form found. Where the film relaxed lower once the gas was taken away, energies count from that. Rates are for one bond, by harmonic transition-state theory, with no tunnelling or back reaction. Only the molecule, M, X and X's own H vibrate, none more softly than 60 cm⁻¹. A prefactor goes with the barrier as given, and so holds the zero-point term. The rate at 1 bar is the rate once there times the chance that a molecule is there, in equilibrium with an ideal gas, and free energies have each gas at 1 bar. The film needn't last at these temperatures.", "search": "The cells have 610 such bonds. The potential searched 24 at random, and 24 more whose tops or products were their cell's lowest in a quicker look at the rest. At the random ones it found a saddle at 15, products that didn't last at 5, the molecule splitting at another bond first at 3 and no path at 1. Those counts aren't DFT's.", "summary_eV": {"the lowest top over the free gas": {"r²SCAN+rVV10": -0.94, "r²SCAN": -0.67, "rev-vdW-DF2": -0.78, "PBE0-D3(BJ)": -0.88, "note": "With the gas taken from the path's start, the film relaxes to a form 0.32 eV over its first, so energies over the bare film may be too high by as much, and the barrier off by as much."}, "the barrier at the bond with the lowest top": {"r²SCAN+rVV10": 0.28, "r²SCAN": 0.3, "rev-vdW-DF2": 0.19, "PBE0-D3(BJ)": 0.31, "note": "With the gas taken from the path's start, the film relaxes to a form 0.32 eV over its first, so energies over the bare film may be too high by as much, and the barrier off by as much."}, "the lowest energy of reaction": {"r²SCAN+rVV10": -1.0, "r²SCAN": -0.78, "rev-vdW-DF2": -0.57, "PBE0-D3(BJ)": -1.01, "note": "M and X stay bonded. With the gas taken from the path's start, the film relaxes to a form 0.33 eV over its first, so energies over the bare film may be too high by as much, and the barrier off by as much."}, "a typical top over the free gas": {"r²SCAN+rVV10": 1.93, "r²SCAN": 2.17, "rev-vdW-DF2": 2.26, "PBE0-D3(BJ)": 1.91, "note": "It's over 3 bonds. The potential found a path of this reaction's own at only 15 of 24 random bonds. M and X stay bonded at 2 of them. A doubt at one of them: With the gas taken from the path's start, the film relaxes to a form 0.18 eV over its first, so energies over the bare film may be too high by as much, and the barrier off by as much. A doubt at one of them: The path's own end is only 0.01 eV under its top, so the way on to the products' lowest form may pass higher."}, "a typical barrier": {"note": "None is given at a metal, where it would mostly measure dragging a bound molecule from another cation to a crowded bond."}, "a typical energy of reaction": {"r²SCAN+rVV10": 0.52, "r²SCAN": 0.78, "rev-vdW-DF2": 0.73, "PBE0-D3(BJ)": 0.56, "note": "It's over 3 bonds. The potential found a path of this reaction's own at only 15 of 24 random bonds. M and X stay bonded at 2 of them. A doubt at one of them: With the gas taken from the path's start, the film relaxes to a form 0.18 eV over its first, so energies over the bare film may be too high by as much, and the barrier off by as much."}}, "methods_agree_on": {"the sign of the lowest energy of reaction": true, "the sign of a typical energy of reaction": true, "the order of the bonds' tops": true, "the order of their energies of reaction": false}, "bonds": [{"cell": 1, "atoms_M_and_X": [39, 79], "chosen_for": "being typical", "outcome": "The path has one saddle. The barrier counts from another minimum of the molecule's, which lies 2.26 eV under the path's start. The molecule rests on another atom than M, and the barrier includes its move from there, where it may split more easily. With the rest of the film held, the reacting atoms have no unstable vibration at the top, so their softest stands in for it, and any rate is rougher. The products' lowest form is 1.01 eV under the path's own end.", "over_the_free_gas_and_the_bare_film_eV": {"before the top": {"r²SCAN+rVV10": -0.19, "r²SCAN": 0.06, "rev-vdW-DF2": 0.15, "PBE0-D3(BJ)": -0.18}, "top": {"r²SCAN+rVV10": 2.08, "r²SCAN": 2.31, "rev-vdW-DF2": 2.48, "PBE0-D3(BJ)": 2.02}, "products": {"r²SCAN+rVV10": 0.82, "r²SCAN": 1.09, "rev-vdW-DF2": 1.0, "PBE0-D3(BJ)": 0.87}}, "barrier_eV": {"r²SCAN+rVV10": 2.27, "r²SCAN": 2.25, "rev-vdW-DF2": 2.33, "PBE0-D3(BJ)": 2.2}, "r²SCAN+rVV10": {"zero-point_energies_to_add_eV": {"before the top": 0.15, "top": 0.1, "products": 0.16}, "bare_film": {"M's_neighbours_Å": "O 1.82, O 1.82, O 1.83, O 1.94, O 1.95", "X's_neighbours_Å": "Al 1.76, Al 1.84, Al 1.95", "angles_at_X_from_M_degrees": [98, 121], "distances_Å": {"M–X": 1.95}, "Bader_charges": {"M": 2.51, "X": -1.66}, "gap_at_Γ_eV": {"r²SCAN+rVV10": 4.46, "PBE0-D3(BJ)": 6.4}}, "before the top": {"distances_Å": {"M–X": 2.36, "M–Y": 3.6, "Y–H": 1.01, "X–H": 2.39}, "Bader_charges": {"M": 2.5, "X": -1.67, "Y": -1.38, "H": 0.65}, "Y's_neighbours_Å": "H 0.97, H 1.01, Al 1.98, Al 2.29", "other_bonds_changed": {"made": {"Al–O(Y)": 1, "Al–O(X)": 1}, "parted": {"Al–O": 1}}, "gap_at_Γ_eV": {"r²SCAN+rVV10": 4.44, "PBE0-D3(BJ)": 6.39}}, "top": {"distances_Å": {"M–X": 3.04, "M–Y": 1.95, "Y–H": 0.98, "X–H": 1.69}, "Bader_charges": {"M": 2.51, "X": -1.64, "Y": -1.45, "H": 0.64}, "other_bonds_changed": {"made": {"Al–O(Y)": 1, "Al–O": 1, "Al–O(X)": 1}, "parted": {"Al–O": 2}}, "gap_at_Γ_eV": {"r²SCAN+rVV10": 4.43, "PBE0-D3(BJ)": 6.36}}, "products": {"distances_Å": {"M–X": 3.12, "M–Y": 2.02, "Y–H": 3.06, "X–H": 0.97}, "Bader_charges": {"M": 2.51, "X": -1.5, "Y": -1.55, "H": 0.62}, "Y's_neighbours_Å": "H 0.99, Al 1.92, Al 2.02, Al 2.05", "other_bonds_changed": {"made": {"Al–O(Y)": 2, "Al–O(X)": 1}}, "gap_at_Γ_eV": {"r²SCAN+rVV10": 4.45, "PBE0-D3(BJ)": 6.38}}, "atoms_about_M_at_the_top_Å": "Al(M) 0.00 0.00 0.00; O 1.81 0.23 0.03; O -0.82 1.63 0.02; O -0.09 -0.37 1.79; O -0.08 -0.46 -1.83; O(Y) -0.44 -1.90 0.07; H(H) 0.33 -2.35 -0.32; H -1.42 -2.10 -0.38; O -2.77 0.05 1.00; Al -0.08 -2.43 1.81; O(X) 1.66 -2.44 0.71; Al 2.73 -1.02 0.97; O -2.39 -1.98 -1.05; Al -1.37 -1.56 -2.56; O -1.89 -2.20 2.25; Al 2.49 -2.97 -0.86; O 2.13 -2.34 -2.50; O 3.74 -1.68 -0.34; O 0.82 -2.69 3.33; O -0.44 -4.17 1.31; O 3.43 -1.40 2.54; O 1.79 -4.64 -0.63; Al 0.84 -5.14 0.71", "rates": {"25 °C": {"log10_prefactor_per_s": 13.5, "log10_rate_once_there_per_s": -24.9, "log10_rate_at_1_bar_per_s": -32.0, "its_range_over_the_methods": [-38.8, -31.1], "free_energy_of_reaction_eV": 1.45}, "400 °C": {"log10_prefactor_per_s": 13.0, "log10_rate_once_there_per_s": -4.0, "log10_rate_at_1_bar_per_s": -12.1, "its_range_over_the_methods": [-15.1, -11.7], "free_energy_of_reaction_eV": 2.13}, "900 °C": {"log10_prefactor_per_s": 12.8, "log10_rate_once_there_per_s": 3.1, "log10_rate_at_1_bar_per_s": -5.3, "its_range_over_the_methods": [-7.0, -5.0], "free_energy_of_reaction_eV": 3.01}}}, "doubts": ["Some of these results are doubtful; see the notes after them."], "notes_on_the_results": {"doubts": ["With the gas taken from the path's start, the film relaxes to a form 0.18 eV over its first, so energies over the bare film may be too high by as much, and the barrier off by as much."]}}, {"cell": 2, "atoms_M_and_X": [38, 97], "chosen_for": "being typical", "outcome": "The path has one saddle. The molecule rests on another atom than M, and the barrier includes its move from there, where it may split more easily. M and X stay bonded in the products.", "over_the_free_gas_and_the_bare_film_eV": {"before the top": {"r²SCAN+rVV10": 0.11, "r²SCAN": 0.35, "rev-vdW-DF2": 0.47, "PBE0-D3(BJ)": 0.1}, "top": {"r²SCAN+rVV10": 2.15, "r²SCAN": 2.39, "rev-vdW-DF2": 2.48, "PBE0-D3(BJ)": 2.11}, "products": {"r²SCAN+rVV10": 0.42, "r²SCAN": 0.68, "rev-vdW-DF2": 0.7, "PBE0-D3(BJ)": 0.44}}, "barrier_eV": {"r²SCAN+rVV10": 2.04, "r²SCAN": 2.04, "rev-vdW-DF2": 2.01, "PBE0-D3(BJ)": 2.02}, "r²SCAN+rVV10": {"zero-point_energies_to_add_eV": {"before the top": 0.12, "top": 0.14, "products": 0.15}, "top's_imaginary_wavenumber_with_the_rest_of_the_film_held_per_cm": 490, "bare_film": {"M's_neighbours_Å": "O 1.74, O 1.79, O 1.82, O 1.83", "X's_neighbours_Å": "Al 1.79, Al 1.80, Al 1.89", "angles_at_X_from_M_degrees": [125, 134], "distances_Å": {"M–X": 1.79}, "Bader_charges": {"M": 2.49, "X": -1.67}, "gap_at_Γ_eV": {"r²SCAN+rVV10": 4.36, "PBE0-D3(BJ)": 6.29}}, "before the top": {"distances_Å": {"M–X": 1.81, "M–Y": 2.89, "Y–H": 1.07, "X–H": 2.63}, "Bader_charges": {"M": 2.5, "X": -1.66, "Y": -1.42, "H": 0.64}, "Y's_neighbours_Å": "H 1.00, H 1.07, Al 1.83", "other_bonds_changed": {"made": {"Al–O": 2, "Al–O(Y)": 1, "Al(M)–O": 1}, "parted": {"Al–O": 4}}, "gap_at_Γ_eV": {"r²SCAN+rVV10": 4.41, "PBE0-D3(BJ)": 6.33}}, "top": {"distances_Å": {"M–X": 1.91, "M–Y": 1.93, "Y–H": 2.45, "X–H": 0.98}, "Bader_charges": {"M": 2.5, "X": -1.46, "Y": -1.5, "H": 0.56}, "other_bonds_changed": {"made": {"Al–O": 2, "Al–O(Y)": 1}, "parted": {"Al–O": 2}}, "gap_at_Γ_eV": {"r²SCAN+rVV10": 4.21, "PBE0-D3(BJ)": 6.14}}, "products": {"distances_Å": {"M–X": 1.94, "M–Y": 1.91, "Y–H": 3.53, "X–H": 1.01}, "Bader_charges": {"M": 2.51, "X": -1.57, "Y": -1.5, "H": 0.67}, "Y's_neighbours_Å": "H 0.98, Al 1.88, Al 1.91", "other_bonds_changed": {"made": {"Al–O": 2, "Al–O(Y)": 1}, "parted": {"Al–O": 3}}, "gap_at_Γ_eV": {"r²SCAN+rVV10": 4.26, "PBE0-D3(BJ)": 6.19}}, "atoms_about_M_at_the_top_Å": "Al(M) 0.00 0.00 0.00; O -0.50 1.37 -1.00; O -0.21 -1.11 1.39; O 1.12 1.02 1.13; O(X) 1.07 -1.30 -0.90; O(Y) -1.44 -0.98 -0.83; H(H) 0.85 -0.73 -1.67; H -1.36 -1.81 -0.33; Al 0.28 0.44 2.63; Al 0.05 1.54 -2.63; O 0.05 -0.21 -3.19; Al 0.40 -3.05 -1.06; O -2.93 -1.18 1.12; Al -3.27 -0.87 -0.63; O 2.93 0.96 -1.53; O -1.16 -3.46 -0.36; O -3.09 0.12 -2.21; Al 1.11 -1.58 -3.39; Al -1.81 -0.14 -3.57; O 0.40 -3.07 -2.79; O 3.93 -1.77 -0.29; O 1.62 -4.05 -0.40; O 2.80 -1.00 -3.49; O -3.84 -2.60 -1.06", "rates": {"25 °C": {"log10_prefactor_per_s": 12.5, "log10_rate_once_there_per_s": -22.0, "log10_rate_at_1_bar_per_s": -33.7, "its_range_over_the_methods": [-39.4, -33.1], "free_energy_of_reaction_eV": 1.03}, "400 °C": {"log10_prefactor_per_s": 13.0, "log10_rate_once_there_per_s": -2.3, "log10_rate_at_1_bar_per_s": -12.6, "its_range_over_the_methods": [-15.1, -12.3], "free_energy_of_reaction_eV": 1.71}, "900 °C": {"log10_prefactor_per_s": 13.2, "log10_rate_once_there_per_s": 4.4, "log10_rate_at_1_bar_per_s": -5.3, "its_range_over_the_methods": [-6.7, -5.1], "free_energy_of_reaction_eV": 2.58}}}}, {"cell": 3, "atoms_M_and_X": [8, 52], "chosen_for": "a low top and low products", "outcome": "The path has one saddle. The barrier counts from another minimum of the molecule's, which lies 0.18 eV under the path's start. That minimum was found close by in another search, which may not be among these runs.", "over_the_free_gas_and_the_bare_film_eV": {"before the top": {"r²SCAN+rVV10": -1.22, "r²SCAN": -0.96, "rev-vdW-DF2": -0.97, "PBE0-D3(BJ)": -1.18}, "top": {"r²SCAN+rVV10": -0.94, "r²SCAN": -0.67, "rev-vdW-DF2": -0.78, "PBE0-D3(BJ)": -0.88}, "products": {"r²SCAN+rVV10": -1.0, "r²SCAN": -0.72, "rev-vdW-DF2": -0.85, "PBE0-D3(BJ)": -0.92}}, "barrier_eV": {"r²SCAN+rVV10": 0.28, "r²SCAN": 0.3, "rev-vdW-DF2": 0.19, "PBE0-D3(BJ)": 0.31}, "r²SCAN+rVV10": {"zero-point_energies_to_add_eV": {"before the top": 0.13, "top": 0.1, "products": 0.09}, "top's_imaginary_wavenumber_with_the_rest_of_the_film_held_per_cm": 165, "bare_film": {"M's_neighbours_Å": "O 1.76, O 1.83, O 1.85, O 1.86, O 2.05", "X's_neighbours_Å": "Al 1.83, Al 1.84, Al 1.91", "angles_at_X_from_M_degrees": [118, 148], "distances_Å": {"M–X": 1.83}, "Bader_charges": {"M": 2.51, "X": -1.66}, "gap_at_Γ_eV": {"r²SCAN+rVV10": 4.31, "PBE0-D3(BJ)": 6.23}}, "before the top": {"distances_Å": {"M–X": 3.29, "M–Y": 1.88, "Y–H": 1.01, "X–H": 2.59}, "Bader_charges": {"M": 2.53, "X": -1.66, "Y": -1.42, "H": 0.69}, "Y's_neighbours_Å": "H 0.98, H 1.01, Al 1.88", "other_bonds_changed": {"made": {"Al–O": 6, "Al–O(X)": 2, "Al(M)–O": 1}, "parted": {"Al–O": 3, "Al–O(X)": 1}}, "gap_at_Γ_eV": {"r²SCAN+rVV10": 4.29, "PBE0-D3(BJ)": 6.18}}, "top": {"distances_Å": {"M–X": 3.1, "M–Y": 1.88, "Y–H": 1.01, "X–H": 1.64}, "Bader_charges": {"M": 2.52, "X": -1.63, "Y": -1.4, "H": 0.69}, "other_bonds_changed": {"made": {"Al–O": 3, "Al–O(X)": 1, "Al(M)–O": 1}, "parted": {"Al–O": 1}}, "gap_at_Γ_eV": {"r²SCAN+rVV10": 4.5, "PBE0-D3(BJ)": 6.4}}, "products": {"distances_Å": {"M–X": 3.13, "M–Y": 1.79, "Y–H": 1.42, "X–H": 1.05}, "Bader_charges": {"M": 2.52, "X": -1.58, "Y": -1.42, "H": 0.66}, "Y's_neighbours_Å": "H 0.96, Al 1.79", "other_bonds_changed": {"made": {"Al–O": 3, "Al–O(X)": 1, "Al(M)–O": 1}, "parted": {"Al–O": 1}}, "gap_at_Γ_eV": {"r²SCAN+rVV10": 4.49, "PBE0-D3(BJ)": 6.4}}, "atoms_about_M_at_the_top_Å": "Al(M) 0.00 0.00 0.00; O -0.71 0.00 -1.68; O 1.38 1.16 -0.33; O 0.37 -0.40 1.78; O(Y) 1.11 -1.47 -0.35; O -1.85 -0.34 0.59; O -0.81 1.88 0.00; H(H) 0.62 -2.29 -0.05; H 1.69 -1.65 -1.11; Al -1.28 -0.60 2.35; Al -1.35 1.68 -1.77; Al 0.79 2.75 0.54; O(X) -0.77 -2.95 0.53; Al 1.86 -1.23 2.51; O -0.29 -2.69 -2.34; Al -1.49 -3.44 -1.21; O -2.65 -1.86 2.48; O 3.03 -2.34 1.53; O -3.04 -2.96 -0.18; O 3.76 -1.40 -1.44; Al -2.39 -3.38 1.51; O 1.56 -4.20 0.09; Al -0.08 -4.67 0.81; Al 2.25 -3.94 1.79; O -1.03 -5.05 -0.75; O -1.47 -4.85 1.94", "rates": {"25 °C": {"log10_prefactor_per_s": 13.3, "log10_rate_once_there_per_s": 8.5, "log10_rate_at_1_bar_per_s": 8.5, "its_range_over_the_methods": [8.1, 10.1], "free_energy_of_reaction_eV": -0.45}, "400 °C": {"log10_prefactor_per_s": 13.2, "log10_rate_once_there_per_s": 11.1, "log10_rate_at_1_bar_per_s": 10.7, "its_range_over_the_methods": [8.8, 10.7], "free_energy_of_reaction_eV": 0.2}, "900 °C": {"log10_prefactor_per_s": 13.2, "log10_rate_once_there_per_s": 12.0, "log10_rate_at_1_bar_per_s": 8.2, "its_range_over_the_methods": [7.0, 8.2], "free_energy_of_reaction_eV": 1.03}}}, "doubts": ["Some of these results are doubtful; see the notes after them."], "notes_on_the_results": {"doubts": ["With the gas taken from the path's start, the film relaxes to a form 0.32 eV over its first, so energies over the bare film may be too high by as much, and the barrier off by as much."]}}, {"cell": 3, "atoms_M_and_X": [12, 78], "chosen_for": "being typical", "outcome": "The path has one saddle. The molecule rests on another atom than M, and the barrier includes its move from there, where it may split more easily. With the rest of the film held, the reacting atoms have no unstable vibration at the top, so their softest stands in for it, and any rate is rougher. The products' lowest form is 1.24 eV under the path's own end. M and X stay bonded in the products.", "over_the_free_gas_and_the_bare_film_eV": {"before the top": {"r²SCAN+rVV10": 0.06, "r²SCAN": 0.35, "rev-vdW-DF2": 0.17, "PBE0-D3(BJ)": 0.16}, "top": {"r²SCAN+rVV10": 1.57, "r²SCAN": 1.82, "rev-vdW-DF2": 1.82, "PBE0-D3(BJ)": 1.59}, "products": {"r²SCAN+rVV10": 0.31, "r²SCAN": 0.57, "rev-vdW-DF2": 0.5, "PBE0-D3(BJ)": 0.37}}, "barrier_eV": {"r²SCAN+rVV10": 1.51, "r²SCAN": 1.48, "rev-vdW-DF2": 1.65, "PBE0-D3(BJ)": 1.42}, "r²SCAN+rVV10": {"zero-point_energies_to_add_eV": {"before the top": 0.15, "top": 0.07, "products": 0.15}, "bare_film": {"M's_neighbours_Å": "O 1.78, O 1.81, O 1.89, O 1.89, O 1.90", "X's_neighbours_Å": "Al 1.78, Al 1.89, Al 1.89", "angles_at_X_from_M_degrees": [129, 136], "distances_Å": {"M–X": 1.78}, "Bader_charges": {"M": 2.51, "X": -1.66}, "gap_at_Γ_eV": {"r²SCAN+rVV10": 4.31, "PBE0-D3(BJ)": 6.23}}, "before the top": {"distances_Å": {"M–X": 1.82, "M–Y": 3.19, "Y–H": 0.97, "X–H": 3.22}, "Bader_charges": {"M": 2.51, "X": -1.67, "Y": -1.36, "H": 0.64}, "Y's_neighbours_Å": "H 0.97, H 0.99, Al 2.03", "other_bonds_changed": {"made": {"Al–O(X)": 1, "Al–O(Y)": 1}}, "gap_at_Γ_eV": {"r²SCAN+rVV10": 4.35, "PBE0-D3(BJ)": 6.26}}, "top": {"distances_Å": {"M–X": 2.13, "M–Y": 2.08, "Y–H": 1.21, "X–H": 1.12}, "Bader_charges": {"M": 2.52, "X": -1.59, "Y": -1.47, "H": 0.64}, "other_bonds_changed": {"made": {"Al–O(X)": 1, "Al–O": 1, "Al–O(Y)": 1}, "parted": {"Al–O": 1, "Al–O(X)": 1}}, "gap_at_Γ_eV": {"r²SCAN+rVV10": 4.16, "PBE0-D3(BJ)": 6.1}}, "products": {"distances_Å": {"M–X": 1.92, "M–Y": 1.82, "Y–H": 3.24, "X–H": 1.04}, "Bader_charges": {"M": 2.51, "X": -1.57, "Y": -1.51, "H": 0.66}, "Y's_neighbours_Å": "H 0.98, Al 1.82, Al 1.85", "other_bonds_changed": {"made": {"Al–O(X)": 1, "Al–O": 1, "Al–O(Y)": 1}, "parted": {"Al(M)–O": 1, "Al–O(X)": 1}}, "gap_at_Γ_eV": {"r²SCAN+rVV10": 4.39, "PBE0-D3(BJ)": 6.28}}, "atoms_about_M_at_the_top_Å": "Al(M) 0.00 0.00 0.00; O -1.64 0.73 0.23; O 0.58 1.06 1.35; O 1.58 -0.98 0.15; O -0.91 -1.73 -0.26; H(H) 0.02 0.55 -1.94; O(Y) 0.41 1.53 -1.34; O(X) 0.16 -0.55 -2.05; H -0.01 2.38 -1.07; Al 1.82 -1.23 -1.57; Al -2.48 -0.08 1.53; Al -1.96 -1.75 -1.76; O -2.85 -0.13 -1.97; O 2.84 0.14 -2.12; Al 1.90 1.65 -2.55; O 0.00 3.71 -0.13; Al -0.30 -0.38 -3.83; O 2.53 2.76 -1.18; O 1.71 -2.74 -2.39; O 0.77 1.11 -3.90; O -1.24 -1.98 -3.49; O -1.79 0.53 -4.23; O 0.96 -1.34 -4.65", "rates": {"25 °C": {"log10_prefactor_per_s": 13.8, "log10_rate_once_there_per_s": -11.7, "log10_rate_at_1_bar_per_s": -23.0, "its_range_over_the_methods": [-27.3, -23.0], "free_energy_of_reaction_eV": 0.92}, "400 °C": {"log10_prefactor_per_s": 13.1, "log10_rate_once_there_per_s": 1.8, "log10_rate_at_1_bar_per_s": -8.1, "its_range_over_the_methods": [-10.0, -8.1], "free_energy_of_reaction_eV": 1.61}, "900 °C": {"log10_prefactor_per_s": 12.8, "log10_rate_once_there_per_s": 6.3, "log10_rate_at_1_bar_per_s": -2.9, "its_range_over_the_methods": [-4.0, -2.9], "free_energy_of_reaction_eV": 2.51}}}, "doubts": ["Some of these results are doubtful; see the notes after them."], "notes_on_the_results": {"doubts": ["The path's own end is only 0.01 eV under its top, so the way on to the products' lowest form may pass higher."]}}, {"cell": 3, "atoms_M_and_X": [17, 50], "chosen_for": "a low top", "outcome": "The path has one saddle. The barrier counts from another minimum of the molecule's, which lies 0.38 eV under the path's start. The molecule rests on another atom than M, and the barrier includes its move from there, where it may split more easily. The products' lowest form is 0.44 eV under the path's own end. M and X stay bonded in the products.", "over_the_free_gas_and_the_bare_film_eV": {"before the top": {"r²SCAN+rVV10": -0.91, "r²SCAN": -0.66, "rev-vdW-DF2": -0.72, "PBE0-D3(BJ)": -0.85}, "top": {"r²SCAN+rVV10": -0.42, "r²SCAN": -0.18, "rev-vdW-DF2": -0.15, "PBE0-D3(BJ)": -0.38}, "products": {"r²SCAN+rVV10": -1.0, "r²SCAN": -0.78, "rev-vdW-DF2": -0.57, "PBE0-D3(BJ)": -1.01}}, "barrier_eV": {"r²SCAN+rVV10": 0.49, "r²SCAN": 0.48, "rev-vdW-DF2": 0.58, "PBE0-D3(BJ)": 0.47}, "r²SCAN+rVV10": {"zero-point_energies_to_add_eV": {"before the top": 0.12, "top": 0.04, "products": 0.14}, "top's_imaginary_wavenumber_with_the_rest_of_the_film_held_per_cm": 48, "bare_film": {"M's_neighbours_Å": "O 1.72, O 1.75, O 1.79, O 1.79", "X's_neighbours_Å": "Al 1.72, Al 1.83, Al 1.97", "angles_at_X_from_M_degrees": [127, 148], "distances_Å": {"M–X": 1.72}, "Bader_charges": {"M": 2.48, "X": -1.66}, "gap_at_Γ_eV": {"r²SCAN+rVV10": 4.31, "PBE0-D3(BJ)": 6.23}}, "before the top": {"distances_Å": {"M–X": 1.69, "M–Y": 3.14, "Y–H": 0.98, "X–H": 3.13}, "Bader_charges": {"M": 2.48, "X": -1.61, "Y": -1.43, "H": 0.66}, "Y's_neighbours_Å": "H 0.98, H 1.01, Al 1.90", "other_bonds_changed": {"made": {"Al–O": 2, "Al–O(Y)": 1}, "parted": {"Al–O(X)": 1}}, "gap_at_Γ_eV": {"r²SCAN+rVV10": 4.47, "PBE0-D3(BJ)": 6.36}}, "top": {"distances_Å": {"M–X": 1.7, "M–Y": 2.5, "Y–H": 1.29, "X–H": 1.13}, "Bader_charges": {"M": 2.48, "X": -1.55, "Y": -1.4, "H": 0.64}, "other_bonds_changed": {"made": {"Al–O(Y)": 1, "Al–O": 1}, "parted": {"Al–O(X)": 1}}, "gap_at_Γ_eV": {"r²SCAN+rVV10": 4.54, "PBE0-D3(BJ)": 6.44}}, "products": {"distances_Å": {"M–X": 1.76, "M–Y": 1.88, "Y–H": 3.07, "X–H": 0.97}, "Bader_charges": {"M": 2.5, "X": -1.49, "Y": -1.5, "H": 0.63}, "Y's_neighbours_Å": "H 0.98, Al 1.88, Al 1.91", "other_bonds_changed": {"made": {"Al–O(Y)": 1, "Al–O": 1}, "parted": {"Al–O(X)": 1}}, "gap_at_Γ_eV": {"r²SCAN+rVV10": 4.56, "PBE0-D3(BJ)": 6.43}}, "atoms_about_M_at_the_top_Å": "Al(M) 0.00 0.00 0.00; O(X) 0.37 1.65 -0.17; O 1.51 -0.89 -0.01; O -1.22 -0.03 1.27; O -1.16 -0.72 -1.15; H(H) 0.84 1.61 0.87; O(Y) 1.32 0.98 1.88; Al -2.35 -1.34 0.19; Al 2.17 -0.72 1.72; H 0.77 0.96 2.69; O 0.67 -1.47 2.51; Al 1.13 2.79 -1.31; O 2.50 1.44 -1.64; O 0.25 2.21 -2.90; O 3.74 0.28 0.75; Al 3.57 1.71 -0.24; O -0.29 3.92 -0.54; O 2.73 3.11 0.29; Al -1.25 3.87 0.95; O -0.42 1.28 4.22; O 3.18 -0.15 3.20; O -0.07 3.93 2.32", "rates": {"25 °C": {"log10_prefactor_per_s": 13.9, "log10_rate_once_there_per_s": 5.6, "log10_rate_at_1_bar_per_s": 5.6, "its_range_over_the_methods": [4.1, 6.0], "free_energy_of_reaction_eV": -0.41}, "400 °C": {"log10_prefactor_per_s": 13.3, "log10_rate_once_there_per_s": 9.6, "log10_rate_at_1_bar_per_s": 7.3, "its_range_over_the_methods": [5.3, 7.3], "free_energy_of_reaction_eV": 0.24}, "900 °C": {"log10_prefactor_per_s": 13.1, "log10_rate_once_there_per_s": 11.0, "log10_rate_at_1_bar_per_s": 6.2, "its_range_over_the_methods": [5.0, 6.2], "free_energy_of_reaction_eV": 1.07}}}, "doubts": ["Some of these results are doubtful; see the notes after them."], "notes_on_the_results": {"doubts": ["With the gas taken from the path's start, the film relaxes to a form 0.33 eV over its first, so energies over the bare film may be too high by as much, and the barrier off by as much.", "The path's own end is only 0.13 eV under its top, so the way on to the products' lowest form may pass higher."]}}], "run_times": ["r²SCAN+rVV10 relaxation of the film alone, in VASP, 3 runs (110 atoms): 119 to 205 s each on 16 vCPUs (AMD EPYC, Intel Xeon).", "a search for the reaction's paths with the learned potential PET-MAD and D3(BJ), 3 runs (113 atoms): 3,692 to 4,686 s each on 32 vCPUs (AMD EPYC).", "r²SCAN+rVV10 search for the saddle and its two sides, in VASP, with the learned potential PET-MAD choosing the steps, 5 runs (113 atoms): 711 to 1,793 s each on 16 vCPUs (AMD EPYC, Intel Xeon).", "r²SCAN+rVV10 relaxation of the products, in VASP, with the learned potential PET-MAD choosing the steps, 5 runs (113 atoms): 127 to 210 s each on 16 vCPUs (AMD EPYC, Intel Xeon).", "r²SCAN+rVV10 relaxation of the film once the gas is taken out, in VASP, with the learned potential PET-MAD choosing the steps, 5 runs (110 atoms): 226 to 377 s each on 16 vCPUs (AMD EPYC, Intel Xeon).", "single points in r²SCAN+rVV10, then rev-vdW-DF2, then r²SCAN, then PBE0-D3(BJ), in VASP, 19 runs (3 to 113 atoms): 158 to 1,576 s each on 16 vCPUs (AMD EPYC, Intel Xeon).", "r²SCAN+rVV10 vibrations of the reacting atoms, by finite differences, in VASP, 20 runs (110 to 113 atoms): 389 to 1,437 s each on 16 vCPUs (AMD EPYC, Intel Xeon).", "r²SCAN+rVV10 single points with no spin, opposed spins and as a triplet, in VASP, 10 runs (113 atoms): 388 to 2,034 s each on 16 vCPUs (AMD EPYC, Intel Xeon).", "r²SCAN+rVV10 relaxation and vibrations of the free gas, in VASP (3 atoms): 507 s on 16 vCPUs (Intel Xeon)."]}